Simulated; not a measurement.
{"formula": "Ca2Bi2O5", "space_group": "P-1", "property": "phonon spectrum", "method": {"name": "harmonic phonons by finite displacements in r²SCAN", "program": "Our DFT code for the forces and phonopy 4.13 for the interpolation, with our own scripts for the force constants and sums", "known_error": "In our tests of r²SCAN, 11 of 136 crystals with a measured structure had an imaginary mode, and in 7 crystals whose lowest mode was at 20i to 73i cm⁻¹, VASP's lay within 9 cm⁻¹ of it."}, "notes": ["The LO–TO splitting is from Born charges and ε∞ found by perturbation theory in our DFT code with r²SCAN.", "The optical frequencies at Γ are without the shift of the longitudinal modes.", "The zone's boundary is listed only where a wave doubles the cell.", "A negative frequency is an imaginary one.", "Wavevectors q are in the reciprocal axes of the conventional cell.", "The vibrations are calculated without spin–orbit coupling, which can shift them with such heavy atoms."], "caution": "Some of these results are doubtful; see the notes after them.", "structure": {"cell": {"a": 10.112, "b": 10.165, "c": 10.524, "alpha": 107.45, "beta": 116.87, "gamma": 93.32}, "sites": [["Ca", "2i", 0.0232, 0.4407, 0.3368], ["Ca", "2i", 0.071, 0.6709, 0.161], ["Ca", "2i", 0.1552, 0.9101, 0.9771], ["Ca", "2i", 0.2992, 0.2841, 0.1855], ["Ca", "2i", 0.3947, 0.653, 0.4848], ["Ca", "2i", 0.3993, 0.8426, 0.8538], ["Bi", "2i", 0.0727, 0.8116, 0.5341], ["Bi", "2i", 0.189, 0.0734, 0.3326], ["Bi", "2i", 0.2507, 0.1655, 0.8215], ["Bi", "2i", 0.2926, 0.5572, 0.0138], ["Bi", "2i", 0.3484, 0.4248, 0.6478], ["Bi", "2i", 0.4793, 0.9305, 0.3051], ["O", "2i", 0.0248, 0.0636, 0.7223], ["O", "2i", 0.0722, 0.5858, 0.9231], ["O", "2i", 0.1029, 0.1203, 0.1382], ["O", "2i", 0.12, 0.4239, 0.5786], ["O", "2i", 0.1362, 0.769, 0.7366], ["O", "2i", 0.152, 0.6708, 0.4081], ["O", "2i", 0.1949, 0.3403, 0.9668], ["O", "2i", 0.2228, 0.8829, 0.22], ["O", "2i", 0.3015, 0.959, 0.6773], ["O", "2i", 0.3254, 0.4049, 0.4339], ["O", "2i", 0.3315, 0.0897, 0.9968], ["O", "2i", 0.3251, 0.606, 0.232], ["O", "2i", 0.3991, 0.8324, 0.0724], ["O", "2i", 0.4286, 0.1331, 0.3409], ["O", "2i", 0.441, 0.638, 0.7257]], "relaxed_in": "r²SCAN", "starting_structure": "a calculated one from the Materials Project"}, "values": {"has_imaginary_modes": null, "highest_frequency_cm-1": 659, "optical_frequencies_at_gamma_cm-1": [39, 43, 50, 52, 52, 55, 56, 60, 61, 63, 68, 70, 70, 73, 73, 76, 78, 78, 82, 84, 85, 88, 88, 92, 95, 97, 97, 103, 103, 104, 107, 110, 113, 113, 115, 117, 119, 123, 127, 132, 134, 134, 141, 141, 147, 150, 151, 157, 159, 162, 164, 170, 171, 178, 180, 188, 190, 195, 199, 199, 201, 204, 206, 208, 211, 212, 215, 219, 219, 223, 223, 231, 232, 233, 235, 238, 244, 245, 245, 249, 251, 252, 255, 259, 260, 264, 264, 267, 270, 273, 274, 277, 281, 283, 288, 291, 296, 301, 307, 311, 314, 320, 320, 325, 330, 330, 334, 342, 346, 351, 352, 360, 361, 362, 367, 376, 376, 382, 384, 396, 403, 405, 415, 416, 422, 430, 436, 437, 439, 454, 464, 473, 475, 494, 495, 505, 509, 518, 525, 532, 537, 552, 555, 556, 561, 566, 568, 575, 579, 584, 589, 592, 606, 607, 618, 621, 628, 630, 640], "highest_longitudinal_frequency_at_gamma_cm-1": 659, "frequencies_at_zone_boundary_cm-1": {"q = (1/2, 1/2, 1/2)": [23, 29, 41, 42, 43, 47, 47, 50, 53, 54, 56, 60, 61, 65, 66, 70, 72, 73, 74, 77, 78, 79, 80, 85, 86, 88, 90, 90, 96, 98, 101, 102, 105, 109, 110, 111, 115, 121, 125, 129, 131, 132, 134, 135, 138, 146, 148, 150, 152, 155, 162, 164, 168, 171, 175, 175, 177, 184, 185, 188, 189, 193, 198, 203, 203, 206, 210, 212, 213, 215, 220, 221, 221, 224, 230, 232, 235, 236, 240, 242, 246, 248, 249, 250, 254, 254, 256, 258, 263, 264, 268, 271, 273, 280, 282, 285, 289, 294, 297, 297, 300, 306, 315, 316, 319, 319, 324, 331, 332, 338, 342, 343, 350, 354, 359, 363, 368, 368, 380, 382, 388, 391, 393, 402, 408, 412, 417, 424, 432, 434, 443, 447, 460, 465, 474, 475, 498, 498, 508, 514, 525, 527, 532, 546, 549, 553, 557, 558, 563, 575, 579, 584, 585, 592, 601, 603, 614, 620, 626, 628, 637, 653], "q = (1/2, 1/2, 0)": [26, 32, 38, 38, 41, 45, 50, 52, 54, 57, 60, 61, 62, 65, 66, 67, 71, 72, 76, 78, 79, 79, 80, 81, 82, 88, 91, 93, 96, 97, 99, 101, 106, 109, 110, 113, 116, 122, 124, 125, 131, 135, 136, 138, 142, 144, 152, 153, 156, 157, 160, 160, 166, 168, 178, 179, 181, 185, 188, 189, 189, 193, 194, 197, 200, 203, 204, 210, 211, 213, 216, 219, 225, 229, 229, 230, 232, 235, 236, 243, 245, 247, 251, 251, 254, 257, 261, 263, 266, 267, 268, 269, 272, 278, 280, 283, 290, 294, 298, 298, 304, 309, 309, 313, 320, 327, 331, 335, 336, 336, 340, 346, 350, 352, 356, 360, 365, 373, 376, 381, 390, 396, 398, 404, 405, 408, 419, 421, 432, 433, 444, 449, 453, 460, 476, 487, 491, 493, 506, 518, 519, 532, 533, 537, 546, 547, 557, 558, 574, 579, 579, 585, 589, 597, 599, 604, 616, 619, 619, 631, 632, 650], "q = (0, 0, 1/2)": [30, 36, 36, 40, 43, 46, 50, 54, 57, 58, 60, 62, 67, 67, 68, 71, 73, 74, 76, 80, 80, 83, 83, 84, 86, 89, 90, 90, 95, 97, 101, 102, 105, 109, 111, 115, 115, 117, 118, 122, 122, 127, 128, 137, 140, 140, 144, 150, 151, 157, 159, 160, 161, 168, 170, 170, 173, 175, 187, 190, 192, 194, 195, 201, 202, 203, 210, 212, 215, 219, 220, 222, 225, 226, 230, 232, 232, 240, 241, 241, 241, 243, 249, 251, 252, 254, 259, 261, 262, 268, 270, 273, 275, 275, 277, 285, 289, 291, 293, 294, 300, 301, 310, 317, 323, 326, 327, 332, 335, 337, 344, 344, 352, 355, 358, 362, 369, 371, 375, 380, 388, 392, 394, 403, 405, 409, 414, 429, 429, 436, 437, 442, 455, 467, 476, 480, 488, 490, 517, 518, 520, 532, 535, 546, 552, 554, 557, 561, 563, 568, 574, 584, 585, 592, 602, 613, 615, 621, 625, 630, 642, 646]}, "dispersion_cm-1": {"(ζ, 0, 0)": {"ζ = 0": [0, 0, 0, 39, 43, 50, 52, 53, 55, 56, 60, 61, 63, 68, 70, 70, 73, "…", 621, 624, 628, 630, 658], "ζ = 1/4*": [17, 21, 33, 42, 45, 49, 50, 54, 56, 59, 60, 61, 65, 67, 69, "…", 621, 623, 627, 630, 658], "ζ = 1/2*": [31, 35, 38, 39, 46, 48, 50, 54, 58, 59, 62, 62, 64, 65, 68, "…", 620, 624, 626, 629, 658]}, "(0, ζ, 0)": {"ζ = 0": [0, 0, 0, 42, 43, 50, 52, 53, 55, 56, 60, 62, 63, 68, 70, 70, 73, "…", 621, 628, 630, 636, 646], "ζ = 1/4*": [12, 18, 27, 33, 43, 44, 50, 51, 54, 55, 56, 60, 64, 67, 69, "…", 621, 625, 629, 636, 648], "ζ = 1/2": [-5, 25, 34, 37, 38, 44, 44, 52, 53, 56, 58, 61, 61, 67, 69, "…", 617, 625, 625, 638, 648]}, "(0, 0, ζ)": {"ζ = 0": [0, 0, 0, 40, 43, 50, 52, 53, 55, 56, 60, 61, 63, 68, 70, 70, 73, "…", 621, 628, 630, 637, 650], "ζ = 1/4*": [21, 21, 32, 36, 46, 49, 50, 51, 56, 59, 60, 62, 63, 67, 70, "…", 621, 626, 630, 639, 649], "ζ = 1/2": [30, 36, 36, 40, 43, 46, 50, 54, 57, 58, 60, 62, 67, 67, 68, "…", 621, 625, 630, 642, 646]}}, "density_of_states": {"bin_width_cm-1": 40, "percent_of_modes": [2, 11, 10, 8, 8, 10, 9, 6, 6, 5, 5, 3, 3, 5, 4, 4, 1], "percent_imaginary": "<0.1"}, "mean_frequency_cm-1": null, "zero_point_energy_meV_per_atom": null, "vibrational_entropy_J_per_K_mol_atoms": null, "isochoric_heat_capacity_J_per_K_mol_atoms": null}, "ground_state": {"method": "r²SCAN", "program": "our DFT code", "energy_above_hull_meV_per_atom": 7, "magnetic_order": "none"}, "notes_on_the_results": {"notes": ["The force constants are from frozen waves at 4 distinct wavevectors, on a superlattice that is at least 13 Å across. One more wave was calculated, where the interpolation was imaginary.", "It isn't settled whether any mode is imaginary. The lowest calculated mode is 5i cm⁻¹ at q = (0, 1/2, 0). That mode's stiffness is within the calculation's noise of zero. It has 56% of its kinetic energy on Bi, 24% on O and 20% on Ca. O moves furthest.", "The sums over the modes don't count as values, since they need every mode to be real, which is in doubt. With every imaginary mode taken as a real one of the same size, the sums over the zone give a mean frequency of 275 cm⁻¹, a zero-point energy of 51.1 meV per atom, and at 298 K an entropy of 26.3 and a heat capacity of 20.9 J/(K·mol of atoms).", "The dispersion's lines are in the reciprocal axes of the conventional cell, and run from Γ up to the wave that doubles the primitive cell. A point with * is interpolated, which is least sure for the lowest branches, and can make a real mode imaginary. At ζ = 0 the longitudinal modes have their shift for that direction. A mode with * that lies below the lowest calculated one may be the interpolation's own error. Here the interpolation may well make the lowest modes too soft. Only the lowest and the highest modes are listed, and … stands for the rest.", "The remaining notes are on the crystal's structure and ground state.", "Learned potentials relaxed some other structures of this formula and put them higher, and DFT didn't calculate them, so one may still be lower.", "Without spin–orbit coupling, a wide gap in r²SCAN of an oxide of Bi is typically within about 10% of the measured edge of absorption."]}, "run_times": {"this_property": ["Our DFT code, r²SCAN single point, 488 runs: from 31 s (54 atoms, 24 k-points) to 3.4 min (108 atoms, 12 k-points) on 16 vCPUs, summing to 12 h.", "Our DFT code, r²SCAN DFPT permittivity and Born charges with their ground state (54 atoms, 18 k-points, further k-points of its own for the field's response): 1.8 min on 16 vCPUs (AMD EPYC).", "phonopy, phonon spectrum and thermal properties from given force constants (54 atoms): 29 s on 4 vCPUs (AMD EPYC).", "phonopy, phonon density of states from given force constants (54 atoms): 9 s on 4 vCPUs (AMD EPYC).", "phonopy, phonon dispersion from given force constants (54 atoms): 2 s on 4 vCPUs (AMD EPYC).", "Together these used 191 vCPU-hours."]}}